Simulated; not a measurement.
{"formula": "BaCaGa4O8", "space_group": "Imm2", "property": "large polarons", "method": {"name": "r²SCAN, by Fröhlich's model and Feynman's solution of it, from the band masses, the Born charges and the vibrations at Γ", "program": "dft", "known_error": "In our tests on six simple semiconductors and halides, the electrons' coupling lay within 20% of the value that follows from measurements in five (listed by Devreese, arXiv:cond-mat/0004497) and was half of it in CuCl (whose measured phonon we took from memory), and holes, edges of d or f bands and compounds of Pb, Bi or Po weren't tested."}, "notes": ["Masses are in electron masses, at the polar phonons' energy from each band edge, and α is the Fröhlich coupling. The model leaves out short-range forces, which can trap a carrier whatever its α.", "Here k is in the reciprocal vectors of the cell that is given.", "The remaining notes are on the crystal's structure and ground state.", "The gap in r²SCAN is typically 20 to 30% too narrow, by our tests."], "structure": {"cell": {"a": 8.236, "b": 9.186, "c": 5.158}, "sites": [["Ba", "2a", 0, 0, 0], ["Ca", "2b", 0, 0.5, 0.4208], ["Ga", "8e", 0.2084, 0.3326, 0.9496], ["O", "4c", 0.1925, 0, 0.5633], ["O", "4d", 0, 0.3262, 0.0786], ["O", "8e", 0.2047, 0.3345, 0.5917]], "relaxed_in": "r²SCAN", "starting_structure": "a measured one from the Crystallography Open Database"}, "values": {"electron_frohlich_coupling": 2.29, "electron_polaron_binding_meV": 115, "electron_polaron_mass_m_e": 0.59, "hole_frohlich_coupling": 6.36, "hole_polaron_binding_meV": null, "hole_polaron_mass_m_e": null, "mean_longitudinal_polar_phonon_meV": 49}, "ground_state": {"method": "r²SCAN", "program": "dft", "energy_above_hull_meV_per_atom": 0, "magnetic_order": "none"}, "notes_on_the_results": {"notes": ["ε∞ is 3.32 and ε₀ is 11.3, and 1/ε∞ − 1/ε₀, as a mean over directions, is 0.213. The longitudinal polar modes that screen most lie between 18 and 96 meV. One mean stands for them only roughly.", "Electrons, at Γ: the conductivity mass is 0.38, and α uses ⟨√m⟩² = 0.37. Summed over the polar modes, α is 2.29, and with a mean phonon of 49 meV the length √(ħ/2mω) is 14.5 Å. The polaron is bound by 115 meV, and its mass is 0.59.", "Holes, at a point near k = (0, 0.25, 0): the conductivity mass is 2.5, and α uses ⟨√m⟩² = 2.9. Summed over the polar modes, α is 6.36, and with a mean phonon of 49 meV the length √(ħ/2mω) is 5.2 Å. The polaron is bound by 352 meV, and its mass is 38. With the band's anisotropy, the coupling adds to the polaron's mass, to first order, as α = 8.71 would in a round band. By direction and band, the masses run from about 0.82 to 7.0 or more, so one mass stands for them only roughly. The polaron's binding and mass count as no value, since so strongly coupled a carrier may well trap itself and hop, which a large polaron's model doesn't describe.", "Each band within 0.12 eV of an edge is calculated out to 0.4 Å⁻¹ from it, and interpolated smoothly between the calculated directions. The conductivity mass is from the carriers' mean squared speed in those bands, by Boltzmann's weights. Their kT is set to two fifths of the phonons' energy, so that a parabolic band's current would be carried at that energy.", "For the coupling and the range of masses, a band is taken as a parabola in each direction, which understates α and the polaron's mass where it flattens further out. Where it doesn't reach the phonons' energy, the parabola is fitted where it comes nearest to that, and is rough. In the coupling, a split-off band counts by its Boltzmann factor at 300 K, or is left out if it's over 0.04 eV away and flat in some direction. A polaron's mass is the conductivity mass times the factor that Feynman's whole solution gives for the ellipsoid that best fits its band."]}, "run_times": {"this_property": ["r²SCAN DFPT Γ-point phonons, permittivity and Born charges with their ground state (14 atoms, 45 k-points, 96-point k-mesh for the field's response in a reduced basis): 7.9 min on 16 vCPUs (Intel Xeon).", "r²SCAN single point with band energies, 4 runs (14 atoms, 45 k-points): from 11 s (bands at 6 k-points) to 21 s (bands at 10 k-points) on 4 vCPUs (Intel Xeon), summing to 69 s.", "r²SCAN single point with band energies (14 atoms, 45 k-points, bands at 98 k-points): 8 s on 16 vCPUs (AMD EPYC).", "Together these used 2.2 vCPU-hours."]}}